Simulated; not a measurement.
{"formula": "Ba2Ni9B6", "space_group": "R-3c", "property": "Bader charges", "method": {"name": "r²SCAN, with Bader's analysis of the density", "program": "our DFT code", "known_error": "In our tests on over 100 crystals, our DFT code's and VASP's mean charges of an element differed by 0.01 e in the median, and by about 0.3 e at most, in perchlorates, where our DFT code's match a calculation with all the electrons."}, "notes": ["A Bader charge is not an oxidation state: in a salt it's usually smaller, and in an alloy it also counts how the atoms share the space.", "Our own script averages the atoms' charges, and gives any maximum of the density on a bond between two like atoms of a non-metal or metalloid to those atoms.", "Electrons between the atoms, as in an electride, count as an atom's unless the density has a maximum there."], "structure": {"cell": {"a": 9.969, "c": 14.397}, "sites": [["Ba", "12c", 0, 0, 0.1232], ["Ni", "18e", 0.4679, 0, 0.25], ["Ni", "36f", 0.0139, 0.4886, 0.916], ["B", "36f", 0.0013, 0.3414, 0.8101]], "relaxed_in": "r²SCAN", "starting_structure": "a measured one from the Crystallography Open Database"}, "values": {"mean_charges_e": {"Ba": 1.23, "Ni": -0.04, "B": -0.35}, "mean_basin_volumes_Å3": {"Ba": 22.9, "Ni": 12.1, "B": 8.6}}, "ground_state": {"method": "r²SCAN", "program": "our DFT code", "energy_above_hull_meV_per_atom": 0, "magnetic_order": "none"}, "run_times": {"this_property": ["Our DFT code, r²SCAN single point with Bader charges (34 atoms, 256 k-points): 57 s on 16 vCPUs (AMD EPYC)."]}}